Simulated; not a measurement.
{"formula": "PbAl12O19", "space_group": "P6_3/mmc", "property": "electronic permittivity and Born charges", "method": {"name": "HSE06 perturbation theory, with the ions held, on the structure from r²SCAN", "program": "dft", "known_error": "In our tests of HSE06 on 19 crystals without moments, the electronic permittivity was typically 2% from the measured one, and at worst 35% too low."}, "notes": ["The indices and the reflectance, at normal incidence, hold well below the gap and above the vibrations, and the polarisability is by Clausius and Mossotti's relation. A single permittivity is a mean over directions, and the single index and the reflectance follow from the mean electronic permittivity. The principal indices are listed lowest first, and the birefringence is their spread.", "Tensors have x along a and y in the plane of a and b, and a Born tensor is that of the atom at its site's listed position, with a row for each direction of the field. An element's sites are numbered in the structure's order.", "The values leave out spin–orbit coupling.", "The remaining notes are on the crystal's structure and ground state.", "The gap in r²SCAN is typically 20 to 30% too narrow, by our tests.", "With spin–orbit coupling a gap in r²SCAN is usually too narrow, so it needn't be nearer the real one than the gap without."], "caution": "Some of these results are doubtful; see the notes after them.", "structure": {"cell": {"a": 5.579, "c": 21.957}, "sites": [["Pb", "2c", "1/3", "2/3", 0.25], ["Al", "2a", 0, 0, 0], ["Al", "2b", 0, 0, 0.25], ["Al", "4f", "1/3", "2/3", 0.5285], ["Al", "4f", "1/3", "2/3", 0.6904], ["Al", "12k", 0.168, 0.336, 0.1085], ["O", "4e", 0, 0, 0.1494], ["O", "4f", "1/3", "2/3", 0.0541], ["O", "6h", 0.8179, 0.6358, 0.25], ["O", "12k", 0.1547, 0.3094, 0.5519], ["O", "12k", 0.4986, 0.9972, 0.1474]], "relaxed_in": "r²SCAN", "starting_structure": "a calculated one from the Materials Cloud three-dimensional crystals database, as copied in the data set Massive Atomic Diversity"}, "values": {"electronic_permittivity": 3.36, "refractive_index": 1.83, "principal_refractive_indices": [1.817, 1.84, 1.84], "birefringence": 0.022, "reflectance_below_the_gap": 0.086, "electronic_polarisability_Å3_per_formula_unit": 31.1, "electronic_permittivity_tensor": [[3.38, 0, 0], [0, 3.38, 0], [0, 0, 3.3]], "born_charges_e": [{"site": "Pb", "mean": 3.67, "tensor": [[3.74, 0, 0], [0, 3.74, 0], [0, 0, 3.53]]}, {"site": "Al1", "mean": 2.95, "tensor": [[2.78, 0, 0], [0, 2.78, 0], [0, 0, 3.31]]}, {"site": "Al2", "mean": 2.92, "tensor": [[2.82, 0, 0], [0, 2.82, 0], [0, 0, 3.11]]}, {"site": "Al3", "mean": 3.04, "tensor": [[2.93, 0, 0], [0, 2.93, 0], [0, 0, 3.27]]}, {"site": "Al4", "mean": 3.03, "tensor": [[3.16, 0, 0], [0, 3.16, 0], [0, 0, 2.78]]}, {"site": "Al5", "mean": 2.92, "tensor": [[2.77, 0, 0], [0, 3.11, 0.11], [0, 0.17, 2.88]]}, {"site": "O1", "mean": -1.93, "tensor": [[-1.84, 0, 0], [0, -1.84, 0], [0, 0, -2.1]]}, {"site": "O2", "mean": -2.07, "tensor": [[-1.85, 0, 0], [0, -1.85, 0], [0, 0, -2.5]]}, {"site": "O3", "mean": -2.21, "tensor": [[-2.6, 0, 0], [0, -2.38, 0], [0, 0, -1.65]]}, {"site": "O4", "mean": -2.05, "tensor": [[-1.87, 0, 0], [0, -2.18, 0.13], [0, 0.07, -2.1]]}, {"site": "O5", "mean": -2.05, "tensor": [[-1.89, 0, 0], [0, -2.16, -0.08], [0, -0.17, -2.1]]}]}, "ground_state": {"method": "r²SCAN", "program": "dft", "energy_above_hull_meV_per_atom": 6, "magnetic_order": "none"}, "notes_on_the_results": {"notes": ["The structure's stability wasn't tested in HSE06. In r²SCAN a vibration at Γ is imaginary, at 117i cm⁻¹.", "The remaining notes are on the crystal's structure and ground state.", "The ground state's band edges weren't searched for again with spin–orbit coupling, so its gap with that may be too wide."]}, "run_times": {"this_property": ["HSE06 single point (64 atoms, 9 k-points): 34 s on 16 vCPUs (Intel Xeon).", "HSE06 DFPT permittivity and Born charges with their ground state (64 atoms, 9 k-points, further k-points of its own for the field's response): 3.6 min on 32 vCPUs (Intel Xeon).", "Together these used 2.1 vCPU-hours."]}}